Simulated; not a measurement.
{"formula": "Na2CdSiO4", "space_group": "I-4", "property": "effective masses", "method": {"name": "r²SCAN without spin–orbit coupling or phonons, as the bare bands' conductivity masses, averaged over each edge's carriers at 300 K", "program": "The DFT code and BoltzTraP2 26.3.1", "known_error": "We have no test on bands as narrow as its holes', whose masses depend strongly on the functional, and whose real carriers often hop as small polarons, while in our tests the electrons' masses of 12 semiconductors were 8% off HSE06's."}, "notes": ["A carrier's mass is the harmonic mean over directions.", "The distance to the next band is the least at one k-point, among the states within 0.1 eV of the edge.", "Coordinates of k are in the reciprocal axes of the conventional cell.", "The remaining notes are on the crystal's structure and ground state.", "The gap in r²SCAN is typically 20 to 30% too narrow, by our tests."], "values": {"electron_mass_mₑ": 0.45, "electron_masses_by_direction_mₑ": {"in the ab plane": 0.46, "along c": 0.42}, "electron_density_of_states_mass_mₑ": 0.44, "effective_density_of_conduction_states_at_300_K_per_cm3": 7.3e+18, "conduction_bottom_at": "Γ", "distance_to_the_next_conduction_band_eV": 4.31, "hole_mass_mₑ": 4.6, "hole_masses_by_direction_mₑ": {"in the ab plane": 4.3, "along c": 5.3}, "hole_density_of_states_mass_mₑ": 7.7, "effective_density_of_valence_states_at_300_K_per_cm3": 5.4e+20, "valence_top_at": "zone-boundary point k = (0.5, 0.5, 0)", "distance_to_the_next_valence_band_eV": 0.01}, "structure": {"cell": {"a": 5.03, "c": 8.642}, "sites": [["Na", "2a", 0, 0, 0], ["Na", "2c", 0, 0.5, 0.25], ["Cd", "2b", 0, 0, 0.5], ["Si", "2d", 0, 0.5, 0.75], ["O", "8g", 0.1853, 0.3012, 0.6446]], "relaxed_in": "r²SCAN", "starting_structure": "a calculated one from the Alexandria database"}, "ground_state": {"method": "r²SCAN", "program": "dft", "energy_above_hull_meV_per_atom": 23, "magnetic_order": "none"}, "run_times": {"this_property": ["r²SCAN single point with band energies, 3 runs (8 atoms, 75 k-points): from 9 s (bands at 24 k-points) to 18 s (bands at 103 k-points) on 4 vCPUs (Intel Xeon), summing to 41 s.", "r²SCAN single point with band energies, 3 runs (8 atoms, 75 k-points): from 13 s to 19 s (both of those: bands at 320 k-points) on 16 vCPUs (Intel Xeon), summing to 46 s.", "BoltzTraP2, band interpolation and Boltzmann transport (8 atoms, 4 bands, 465 irreducible k-points): 38 s on 4 vCPUs (AMD EPYC).", "Together these used 18 vCPU-minutes."]}}